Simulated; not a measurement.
{"formula": "Cu7Zn2Al2", "space_group": "Imm2", "property": "plasma frequency and Fermi velocity", "method": {"name": "r²SCAN", "program": "The DFT code and BoltzTraP2 26.3.1", "known_error": "In our tests on 28 metals, its plasma frequencies missed the measured ones by 13% in the median and were mostly too high, most of all in the magnets Fe and FeSn, at 1.7 and 2.6 times the measured."}, "notes": ["BoltzTraP2 interpolated the bands from 645 irreducible k-points. The sums over the Fermi surface are at 300 K, without spin–orbit coupling. The plasma frequency is Drude's, unscreened. All electrons are taken to have one mean free path λ, which isn't calculated. Correlations that make electrons heavier are left out."], "values": {"plasma_frequency_eV": 6.48, "rms_fermi_velocity_1e5_m_per_s": 9.09, "resistivity_times_mean_free_path_1e-16_ohm_m2": 11.2, "lowest_plasma_frequency_eV": 5.25, "highest_plasma_frequency_eV": 7.5, "resistivity_times_mean_free_path_along_best_axis_1e-16_ohm_m2": 8.74, "resistivity_times_mean_free_path_along_worst_axis_1e-16_ohm_m2": 15.4}, "structure": {"cell": {"a": 4.087, "b": 10.071, "c": 6.822}, "sites": [["Cu", "2a", 0, 0, 0], ["Cu", "4d", 0, 0.1336, 0.3168], ["Cu", "4d", 0, 0.3564, 0.6109], ["Cu", "4d", 0, 0.3764, 0.2588], ["Zn", "2a", 0, 0, 0.6402], ["Zn", "2b", 0, 0.5, 0.918], ["Al", "4d", 0, 0.2381, 0.9405]], "relaxed_in": "r²SCAN", "starting_structure": "a calculated one from the Alexandria database"}, "ground_state": {"method": "r²SCAN", "program": "dft", "energy_above_hull_meV_per_atom": 78, "magnetic_order": "none"}, "notes_on_the_results": {"notes": ["The plasma frequency is 7.50 eV along a, 6.48 along b and 5.25 along c, with a root mean square of 6.48. On their own k-mesh, these sums have 0.25 states per eV and atom at the Fermi level.", "The resistivity times λ is 8.74 × 10⁻¹⁶ Ω m² along a, 11.2 along b and 15.4 along c, with a harmonic mean of 11.2."]}, "run_times": {"this_property": ["r²SCAN single point with band energies, 5 runs (11 atoms, 320 k-points): from 8 s (bands at 98 k-points) to 26 s (bands at 645 k-points) on 16 vCPUs (AMD EPYC), summing to 87 s.", "BoltzTraP2, band interpolation and Boltzmann transport, 3 runs (11 atoms, 6 bands): from 16 s (98 irreducible k-points) to 19 s (645 irreducible k-points) on 4 vCPUs (AMD EPYC), summing to 51 s.", "Together these used 27 vCPU-minutes."]}}